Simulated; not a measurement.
{"formula": "Ca2IrCuGa", "space_group": "Imm2", "property": "optical response and colour of a metal", "method": {"name": "r²SCAN", "program": "dft", "known_error": "In our tests on 21 metals, its reflectance near 633 nm missed the measured one by 4 percentage points in the median, but by 19 to 28 in copper, TiN and AuAl₂, and in an earlier test by 38 in VN."}, "notes": ["The spectrum is that of independent particles, without local fields or spin–orbit coupling. The free electrons' damping isn't calculated, but taken as 0.1 eV. The transitions between bands are smeared by 0.1 eV, and their lifetimes, which would smooth peaks and dips, are left out.", "A reflectance is a flat surface's at normal incidence, and the colour is that of its mirror reflection in daylight. They and ε are means over polarisations. The film is free-standing and has that mean ε, and the sunlight is AM1.5G. The sphere is far smaller than the wavelength, and a value for a range is a mean over photon energy.", "r²SCAN puts the filled d bands of Cu too high, so any transitions from them begin too low, in a true metal by some tenths of an eV.", "The lowest plasmon is taken as the first energy at which ε₁ rises through zero with an ε₂ under 2, or under 5 if that zero is sharp. The strongest peak of energy loss can lie far higher. Over 8 eV ε₁ often grazes zero, so the plasmon can be many eV wide, and another zero could have counted. Its energy hasn't been tested against measurement."], "values": {"unscreened_plasma_energy_of_free_electrons_eV": 4.34, "least_unscreened_plasma_energy_over_polarisations_eV": 2.77, "polarisation_of_plasmon_and_onset": "along a", "lowest_plasmon_eV": 11.85, "interband_onset_eV": null, "reflectance_percent": {"450 nm": 46, "550 nm": 50, "633 nm": 50, "650 nm": 50}, "permittivity_at_633_nm": {"ε1": 0.8, "ε2": 11}, "interband_ε2": {"0.5 eV": 70, "0.75 eV": 34, "1 eV": 23, "1.25 eV": 16, "1.5 eV": 9.6, "2 eV": 11, "3 eV": 9.6, "5 eV": 4.2}, "colour_CIELAB": {"L*": 76, "a*": -1, "b*": 4, "C*": 4}, "sunlight_absorbed_by_an_opaque_piece_percent": 43, "daylight_through_a_10_nm_film_percent": 36, "width_of_hyperbolic_range_eV": 0.0, "absorption_of_a_small_sphere_in_water_um2_per_um3": {"400 to 700 nm": 21, "700 to 1350 nm": 7.8}, "mean_interband_ε2_from_800_to_2500_nm": 27}, "structure": {"cell": {"a": 4.197, "b": 9.019, "c": 5.404}, "sites": [["Ca", "4d", 0, 0.3053, 0], ["Ir", "2a", 0, 0, 0.2544], ["Cu", "2a", 0, 0, 0.7426], ["Ga", "2b", 0, 0.5, 0.5118]], "relaxed_in": "r²SCAN", "starting_structure": "a calculated one from the Open Quantum Materials Database"}, "ground_state": {"method": "r²SCAN", "program": "dft", "energy_above_hull_meV_per_atom": 0, "magnetic_order": "none"}, "notes_on_the_results": {"notes": ["The free electrons' plasma energy is 4.34 eV (6.1 along a, 2.8 along b and 3.4 along c). The plasmon is given for light polarised along a, where the crystal conducts best. That polarisation's ε₁ first rises through zero at 6.58 eV, but with an ε₂ of 3.3 that is too damped to count as a plasmon. With such a loss a zero counts only if its width is under a fifth of its energy, and this one's width is 5.52 eV. The lowest zero that is sharp, or has little loss, is the plasmon at 11.85 eV.", "Up to 8 eV, the mean ε₂ of the transitions between bands has a local peak of 12 at 2.2 eV. For light polarised along a, the ε₂ of the transitions between bands is already over 1 at 0.3 eV, the lowest energy that is looked at, so no onset is given. A clear window, in which it stays under 1 just above the plasmon, is looked for only where the plasmon lies under 5 eV.", "At 633 nm, by axis, ε is −11 + 7.6i along a, 5.6 + 7.6i along b and 7.4 + 17i along c. Depending on the polarisation, it reflects 73% along a, 31% along b and 46% along c, a contrast of 42 points.", "The absorption of a small sphere of it in water has no strong, clear peak between 0.5 and 5 eV, but rises to 91 μm² per μm³ by 5 eV. The sphere's plasmon needs ε₁ near −3.5 and a small ε₂.", "From 1.53 eV to 4.29 eV, ε₁ is negative for one polarisation and positive for another, and that is the widest of several such stretches. But to count as hyperbolic it has to be larger in size than ε₂ in both, and no such range is 0.05 eV wide. Within that stretch it comes nearest at 1.88 eV, where ε is −12 + 7.5i along a, 5.2 + 6.7i along b and 7.2 + 15i along c."]}, "run_times": {"this_property": ["r²SCAN single point with independent-particle optics (5 atoms, 648 k-points, 324-point k-mesh for the optics, 81 bands, k·p interpolation between the k-points): 56 s on 4 vCPUs (AMD EPYC)."]}}